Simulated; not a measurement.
{"formula": "SrCaN", "space_group": "P2_1/m", "property": "Bader charges", "method": {"name": "r²SCAN+rVV10, with Bader's analysis of the density", "program": "our DFT code", "known_error": "In our tests on over 100 crystals, our DFT code's and VASP's mean charges of an element differed by 0.01 e in the median, and by about 0.3 e at most, in perchlorates, where our DFT code's match a calculation with all the electrons."}, "notes": ["A Bader charge is not an oxidation state: in a salt it's usually smaller, and in an alloy it also counts how the atoms share the space.", "Our own script averages the atoms' charges, and gives any maximum of the density on a bond between two like atoms of a non-metal or metalloid to those atoms.", "Electrons between the atoms, as in an electride, count as an atom's unless the density has a maximum there."], "values": {"mean_charges_e": {"Sr": 0.88, "Ca": 1.16, "N": -2.04}, "mean_basin_volumes_Å3": {"Sr": 35.1, "Ca": 22.3, "N": 22.4}}, "structure": {"cell": {"a": 6.412, "b": 3.695, "c": 7.203, "beta": 110.77}, "sites": [["Sr", "2e", 0.0004, 0.25, 0.293], ["Ca", "2e", 0.4881, 0.25, 0.6801], ["N", "2e", 0.7402, 0.25, 0.4982]], "relaxed_in": "r²SCAN+rVV10", "starting_structure": "a calculated one from the Alexandria database"}, "ground_state": {"method": "r²SCAN+rVV10", "program": "our DFT code", "energy_above_hull_meV_per_atom": 10, "magnetic_order": "none"}, "run_times": {"this_property": ["Our DFT code, r²SCAN+rVV10 single point with Bader charges (6 atoms, 560 k-points): 9 s on 16 vCPUs (AMD EPYC)."]}}